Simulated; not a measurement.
{"formula": "LiAcVN3", "space_group": "Cmcm", "property": "band gap", "method": {"name": "HSE06, without phonons or spin–orbit coupling, but for the values that name the coupling", "program": "dft", "known_error": "In our tests on 150 semiconductors to which it gave 1 to 4 eV, HSE06 missed the measured gap by 0.3 eV on average, and was up to about 1 eV too narrow in ionic ones."}, "notes": ["The change that spin–orbit coupling makes to the gap is from HSE06 made self-consistent with it.", "Coordinates of k are in the reciprocal axes of the conventional cell."], "values": {"band_gap_eV": 1.43, "gap_type": "indirect", "valence_top_at": "zone-boundary point k = (0, 1, 0)", "conduction_bottom_at": "Γ", "least_direct_gap_eV": 1.75, "least_direct_gap_at": "zone-boundary point k = (0, 1, 0)", "band_gap_with_spin_orbit_eV": 1.43, "least_direct_gap_with_spin_orbit_eV": 1.75}, "structure": {"cell": {"a": 5.557, "b": 9.903, "c": 5.367}, "sites": [["Li", "4c", 0, 0.0678, 0.25], ["Ac", "4c", 0, 0.778, 0.25], ["V", "4c", 0, 0.4495, 0.25], ["N", "4c", 0, 0.2699, 0.25], ["N", "8e", 0.2669, 0, 0]], "relaxed_in": "r²SCAN", "starting_structure": "a calculated one from the Alexandria database"}, "ground_state": {"method": "r²SCAN", "program": "dft", "energy_above_hull_meV_per_atom": 28, "band_gap_eV": 0.74, "band_gap_with_spin_orbit_eV": 0.73, "magnetic_order": "none"}, "run_times": {"this_property": ["HSE06 single point with band energies, 2 runs (12 atoms): 7 s (3×3×3 k-mesh, bands at 1 k-point) and 44 s (5×5×5 k-mesh, bands at 10 k-points) on 16 vCPUs.", "HSE06+SOC single point with band energies (12 atoms, 3×3×3 k-mesh, bands at 1 k-point): 3.0 min on 32 vCPUs (Intel Xeon).", "Together these used 1.8 vCPU-hours."]}}